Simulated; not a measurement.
{"formula": "BiAl2Se4", "space_group": "P4/nnc", "property": "point defect", "of": {"defect": "O on Se's site"}, "method": {"name": "r²SCAN+rVV10 supercell at one k-point, searched from several starting structures in PBEsol, corrected for its size, and set against HSE06's band edges", "program": "VASP 6.6.1, with our DFT code for the band edges and the permittivity, and pydefect 0.10.1 for the correction", "known_error": "This sort of defect wasn't checked systematically, but donors' levels deeper than 0.1 eV were 0.4 eV from measured ones on average, and anion vacancies' 0.6 eV, and localised holes were up to 0.8 eV too deep; formation energies were 0.5 eV off for Schottky and Frenkel pairs, nearly all in halides, and a like calculation of neutral oxygen vacancies was 0.8 eV off."}, "notes": ["Charges from +2 to −2 were calculated, in a supercell of 56 atoms whose images lie 11.0 Å apart. There, at one mean-value k-point, away from Γ, VASP relaxed 15 defect structures with PBEsol, and then, with r²SCAN+rVV10, the best at each charge that the defect held. A relaxation stops, often at its first step in the second functional, once it is predicted to gain under 4 meV more in the first or 8 meV in the second, and that gain is counted. One that runs out of steps may have up to 50 meV left. The size correction (after Kumagai and Oba) uses a static permittivity of 8.7 to 17.3 by axis.", "O₂ is taken as no richer than at 1000 K and 1 bar, and all else is at 0 K.", "An electron that might trap itself beside it wasn't sought. Only the nearest neighbours are listed, so longer bonds may be left out. In such a compound of Bi, HSE06's gap may be too wide as well as too narrow, and the levels' depths err with it. The edges' error also passes into the formation energies of charged states, and of those with a shallow or localised carrier.", "The remaining notes are on the crystal's structure and ground state.", "Without spin–orbit coupling, the gap in r²SCAN+rVV10 of a compound of Pb, Bi or Po can be far wider than the real one, as it is in PbTe and Bi₂Te₃.", "With spin–orbit coupling a gap in r²SCAN+rVV10 is usually too narrow, so it needn't be nearer the real one than the gap without."], "caution": "Some of these results are doubtful; see the notes after them.", "structure": {"origin_choice": 2, "cell": {"a": 7.793, "c": 12.445}, "sites": [["Bi", "4e", 0.25, 0.25, 0.1235], ["Al", "4c", 0.25, 0.75, 0.75], ["Al", "4d", 0.25, 0.75, 0], ["Se", "16k", 0.0785, 0.5893, 0.1253]], "relaxed_in": "r²SCAN+rVV10", "starting_structure": "a calculated one from the Materials Project"}, "values": {"host_band_gap_eV": 3.02, "stable_charges": null, "transition_levels": [{"charges": "+1/0", "above_valence_band_eV": null, "below_conduction_band_eV": null}], "formation_energy_with_fermi_level_at_valence_band_top_eV": {"+1": null, "0": 1.45}, "formation_energy_with_fermi_level_in_mid_gap_eV": 1.45, "growth_for_these_energies": {"favours_the_defect": "most", "chemical_potentials_from_elements_at_0_K_eV": {"O": -4.6, "Se": -0.73}, "in_equilibrium_with": ["elemental Bi", "solid Bi₂Se₃ from the Materials Project", "solid Al₂O₃ from the Materials Project"]}, "unpaired_electrons": {"+1": 1, "0": 0}}, "ground_state": {"method": "r²SCAN+rVV10", "program": "our DFT code", "energy_above_hull_meV_per_atom": 0, "magnetic_order": "none"}, "notes_on_the_results": {"notes": ["Aligned by the mean electrostatic potential, HSE06's valence-band top lies 0.23 eV below r²SCAN+rVV10's, and its conduction-band bottom 0.13 eV above r²SCAN+rVV10's, whose gap is 2.66 eV with the supercell's settings. These values leave out spin–orbit coupling, which narrows the ground state's gap by 0.87 eV. Unless it is said below, a deep level stays put while those edges move, so its depth changes by that edge's shift.", "At a charge of 0, it has 2 Al at 1.78 Å, where Se had 2 Al at 2.40 Å, and lies 0.9 Å off the site. At a charge of −1, with one unpaired electron and 71% of the atoms' spin on one Bi, it has 2 Al at 1.76 Å, where Se had 2 Al at 2.40 Å, and lies 0.9 Å off the site. At a charge of −2, it has 2 Al at 1.76 Å, where Se had 2 Al at 2.40 Å, and lies 0.9 Å off the site, and one Bi atom has moved 1.1 Å towards the defect's site. At a charge of +1 the defect has the localised hole. It is shared by two Bi that were already bonded, and hold 26% and 18% of its orbital. Their bond lengthens from 3.15 to 3.20 Å. The first Bi's 4 bonds to Se, of 2.95 Å, shorten by 0.04 Å.", "The following capture's numbers are only for information, and aren't settled, since the energy of one of its two charges isn't. At a charge of −1 the defect can capture a hole from the valence-band top, which frees 2.59 eV. The atoms then move, by 6.8 amu^½ Å in mass-weighted distance, and give 0.66 eV to phonons, so the emission peaks at 1.93 eV. Of that relaxation, 0.11 eV is the correction for the cell's size, mostly for the ions' polarisation beyond it. The motion and its forces are only those within the cell. By the forces that set off that motion, the phonons' mean energy is 21 meV, and so the Huang–Rhys factor is 31. That makes the band 0.28 eV wide at half its height in the cold, and 0.45 eV at 300 K. The two states' parabolas cross 1.4 eV up, which is the classical barrier to capture without light. Any error in HSE06's gap passes into these energies.", "At a charge of +2 at least one starting structure didn't settle, or rearranged the whole cell, and is left out.", "These further numbers aren't settled. A state at a charge of +2 isn't counted, since this method can't put a further, loosely held hole on the same footing as the trapped first one. If it is counted, then by r²SCAN+rVV10's own states, at +2, +1, 0, −1 and −2, without the trapped one, (+2/0) lies 0.39 eV above the valence-band top.", "The charge +1 may not be stable, since r²SCAN's own state with two holes binds each more deeply, so its energy and levels aren't settled. At a charge of −1, but for the move of the conduction-band bottom to HSE06's, electrons are bound hardly more deeply than in the perfect crystal, if at all, and may lie on the host. So that charge isn't counted. Whether a charge more negative than 0 is stable isn't known, since that turns on an energy that this method can't give.", "These numbers aren't settled, and are only for information. The charges that came out stable are +1, 0, −1 and −2. With the Fermi level at the valence-band top, the formation energy came out at 1.11 eV at a charge of +1, 4.04 eV at −1 and 6.64 eV at −2. A localised carrier's energy is from an orbital of the distorted cell without it, and moves with its band edge from r²SCAN to HSE06. Counted from the valence-band top, the runs put the level (+1/0) at 0.33 eV, the level (0/−1) at 2.59 eV and the level (−1/−2) at 2.60 eV.", "The remaining notes are on the crystal's structure and ground state.", "The ground state's band edges weren't searched for again with spin–orbit coupling, so its gap with that may be too wide."]}, "run_times": {"this_property": ["Our DFT code, r²SCAN single point (28 atoms, 18 k-points): 23 s on 4 vCPUs (AMD EPYC).", "Our DFT code, r²SCAN single point (28 atoms, 75 k-points): 14 s on 16 vCPUs (AMD EPYC).", "Our DFT code, r²SCAN single point with band energies, 6 runs (28 atoms, 18 k-points): from 11 s (bands at 8 k-points) to 19 s (bands at 30 k-points) on 16 vCPUs (AMD EPYC), summing to 1.7 min.", "Our DFT code, r²SCAN single point with band energies (28 atoms, 32 k-points, bands at 4 k-points): 33 s on 4 vCPUs (AMD EPYC).", "Our DFT code, HSE06 single point with band energies (28 atoms, 18 k-points, bands at 5 k-points): 3.6 min on 32 vCPUs (AMD EPYC).", "Our DFT code, r²SCAN DFPT Γ-point phonons, permittivity and Born charges with their ground state (28 atoms, 36 k-points, further k-points of its own for the field's response): 2.7 min on 16 vCPUs (AMD EPYC).", "pydefect, finite-size charge corrections, 44 runs: 2 to 6 s each on 4 vCPUs, summing to 2.8 min.", "Its runs, timed or not, include those on the perfect crystal, and any on an element, but not those behind its hull of competing phases."]}}